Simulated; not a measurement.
{"formula": "Rb2Sr(SeO3)2", "space_group": "R-3m", "property": "refractive index and optical absorption", "method": {"name": "r²SCAN by independent particles, moved to HSE06's gap, without excitons, local fields, phonons or spin–orbit coupling", "program": "dft", "known_error": "In our tests on 54 crystals with direct gaps over 1.2 eV, it missed the refractive index measured below the gap by 3% on average, while Abbe numbers were about a quarter too high, and absorption near the edge was often only half the measured."}, "notes": ["Local fields, which are strong in a molecule or a molecular ion, would lower the index most along its bonds, and can halve the birefringence.", "Coordinates of k are in the reciprocal axes of the conventional cell.", "The remaining notes are on the crystal's structure and ground state.", "The gap in r²SCAN is typically 20 to 30% too narrow, by our tests."], "values": {"refractive_index_at_long_wavelengths": 1.71, "electronic_permittivity": 2.91, "refractive_index_at_589_nm": 1.73, "refractive_index_at_589_nm_by_polarisation": {"across c": 1.77, "along c": 1.64}, "birefringence_at_long_wavelengths": 0.127, "birefringence_at_589_nm": 0.137, "abbe_number": 42, "onset_of_direct_absorption_at_1_per_μm_eV": 5.78, "onset_above_band_gap_eV": 0.06, "onset_of_direct_absorption_at_10_per_μm_eV": 5.91, "direct_absorption_at_589_nm_per_μm": 0, "efficiency_of_an_ideal_solar_cell_0.5_μm_thick_by_direct_absorption_percent": 0.0}, "structure": {"cell": {"a": 5.963, "c": 20.202}, "sites": [["Rb", "6c", 0, 0, 0.1977], ["Sr", "3a", 0, 0, 0], ["Se", "6c", 0, 0, 0.3808], ["O", "18h", 0.1499, 0.8501, 0.585]], "relaxed_in": "r²SCAN", "starting_structure": "a calculated one, made by putting other elements into a structure from the Materials Project or the Crystallography Open Database and relaxing it with the learned potential PET-OMat"}, "ground_state": {"method": "r²SCAN", "program": "dft", "energy_above_hull_meV_per_atom": 8, "magnetic_order": "none"}, "notes_on_the_results": {"notes": ["Every transition is moved up by 0.95 eV, which makes the least direct gap 5.78 eV, as in HSE06. The band gap in HSE06 is 5.72 eV, and without phonons nothing is absorbed between the two.", "The transition across r²SCAN's least direct gap, at a point near k = (0.32, 0.35, 0.25), is weak: its Kane energy 2|p|²/m is 0.49 eV, as a mean over polarisations (0.74 across c and 0.01 along c). The first transition at that point whose mean Kane energy is 1 eV or more lies 1.00 eV higher.", "Some polarisation reaches 1 per μm at 5.78 eV, and at 6.07 eV all of them do, a spread of 0.29 eV. By axis, it is first reached at 5.78 eV across c and 6.07 eV along c.", "Up to 13 eV, the mean ε₂, smoothed by 0.1 eV, has peaks of 1.4 at 6.2 eV, 2.5 at 6.8 eV, 3.3 at 8.1 eV and 4.5 at 10.9 eV.", "The onsets share the error of HSE06's gap. In our tests on crystals other than halides to which it gave 4 to 6 eV, HSE06 missed 14 measured band gaps by 0.4 eV on average, nearly always too narrow, and 28 edges of absorption by as much, either way."]}, "run_times": {"this_property": ["HSE06 single point with band energies (11 atoms, 25 k-points, bands at 5 k-points): 8 s on 16 vCPUs (AMD EPYC).", "r²SCAN single point with independent-particle optics (11 atoms, 108 k-points, 94 bands, k·p interpolation between the k-points): 62 s on 4 vCPUs (Intel Xeon).", "r²SCAN single point with independent-particle optics (11 atoms, 108 k-points, 1 k-point for the optics, 30 empty bands): 19 s on 4 vCPUs (Intel Xeon).", "Together these used 7.5 vCPU-minutes."]}}